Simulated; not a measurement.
{"formula": "GeSeBr2", "space_group": "Pnna", "property": "band gap", "method": {"name": "HSE06, without phonons or spin–orbit coupling, but for the values that name the coupling", "program": "dft", "known_error": "In our tests on 150 semiconductors to which it gave 1 to 4 eV, HSE06 missed the measured gap by 0.3 eV on average, and was up to about 1 eV too narrow in ionic ones."}, "notes": ["Coordinates of k are in the reciprocal axes of the conventional cell."], "structure": {"cell": {"a": 5.826, "b": 5.433, "c": 15.861}, "sites": [["Ge", "4c", 0.25, 0, 0.1736], ["Se", "4d", -0.0069, 0.25, 0.25], ["Br", "8e", 0.0101, 0.7281, 0.4111]], "relaxed_in": "r²SCAN+rVV10", "starting_structure": "a calculated one from the Alexandria database"}, "values": {"band_gap_eV": 2.98, "gap_type": "indirect", "valence_top_at": "zone-boundary point k = (0.5, 0.5, 0.5)", "conduction_bottom_at": "Γ", "least_direct_gap_eV": 3.04, "least_direct_gap_at": "zone-boundary point k = (0.5, 0.5, 0.5)", "band_gap_with_spin_orbit_eV": 2.95}, "ground_state": {"method": "r²SCAN+rVV10", "program": "dft", "energy_above_hull_meV_per_atom": 12, "band_gap_eV": 2.25, "magnetic_order": "none"}, "notes_on_the_results": {"notes": ["The gap with spin–orbit coupling is HSE06's, less the 0.03 eV that the coupling takes from the gap in r²SCAN on this structure."]}, "run_times": {"this_property": ["HSE06 single point with band energies (16 atoms, 18 k-points, bands at 7 k-points): 19 s on 16 vCPUs (AMD EPYC).", "r²SCAN single point, 2 runs (16 atoms): 24 s (18 k-points) and 54 s (80 k-points) on 4 vCPUs (Intel Xeon).", "r²SCAN single point with band energies, 2 runs (16 atoms, 18 k-points): 9 s (bands at 26 k-points) and 10 s (bands at 47 k-points) on 16 vCPUs (AMD EPYC).", "r²SCAN+SOC single point with band energies (16 atoms, 18 k-points, with a search for the band edges over many further k-points): 19 s on 16 vCPUs (AMD EPYC).", "Together these used 20 vCPU-minutes.", "Of these, the runs added for a study of the band edges with spin–orbit coupling (methods run: r²SCAN, r²SCAN+SOC) used 15 vCPU-minutes.", "A calculation may also rest on runs that weren't added for it."]}}